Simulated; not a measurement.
{"formula": "YCrRh4Ga2", "space_group": "P4/mmm", "property": "Bader charges", "method": {"name": "r²SCAN, with Bader's analysis of the density", "program": "our DFT code", "known_error": "In our tests on over 100 crystals, our DFT code's and VASP's mean charges of an element differed by 0.01 e in the median, and by about 0.3 e at most, in perchlorates, where our DFT code's match a calculation with all the electrons."}, "notes": ["Sites are numbered by element in the order of the structure's list, and are given only where an element's atoms differ by 0.05 e or more.", "A Bader charge is not an oxidation state: in a salt it's usually smaller, and in an alloy it also counts how the atoms share the space.", "Our own script averages the atoms' charges, and gives any maximum of the density on a bond between two like atoms of a non-metal or metalloid to those atoms.", "Electrons between the atoms, as in an electride, count as an atom's unless the density has a maximum there.", "The remaining notes are on the crystal's structure and ground state.", "r²SCAN puts the magnetic metals Cr, Fe and Co too low in energy beside many of their compounds, so one that has been made can seem unstable, most of all where that element is among its competing phases.", "r²SCAN can give a metal moments that are too large, or that the real one lacks, and can choose the wrong order."], "values": {"mean_charges_e": {"Y": 1.61, "Cr": 0.98, "Rh": -0.82, "Ga": 0.33}, "charges_of_unlike_sites_e": {"Ga1": 0.52, "Ga2": 0.15}, "mean_basin_volumes_Å3": {"Y": 12.5, "Cr": 10.0, "Rh": 17.9, "Ga": 12.9}}, "structure": {"cell": {"a": 4.338, "c": 6.388}, "sites": [["Y", "1a", 0, 0, 0], ["Cr", "1d", 0.5, 0.5, 0.5], ["Rh", "4i", 0, 0.5, 0.2735], ["Ga", "1b", 0, 0, 0.5], ["Ga", "1c", 0.5, 0.5, 0]], "relaxed_in": "r²SCAN", "starting_structure": "a calculated one from the Open Quantum Materials Database"}, "ground_state": {"method": "r²SCAN", "program": "our DFT code", "energy_above_hull_meV_per_atom": 28, "magnetic_order": "antiferromagnetic"}, "run_times": {"this_property": ["Our DFT code, r²SCAN single point with Bader charges (16 atoms, 384 k-points, spin-polarised): 53 s on 16 vCPUs (Intel Xeon)."]}}